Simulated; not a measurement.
{"formula": "Nb5GaSb2", "space_group": "I4/mcm", "property": "surface energy and work function", "of": {"face": "(1 0 1)", "termination": "Nb, with Sb at 0.45 Å beneath it as cut"}, "method": {"name": "r²SCAN on a slab", "program": "dft", "known_error": "In our r²SCAN tests, work functions were 0.2 eV too low on average and up to 0.7 (37 faces of 16 crystals), and five elements' mean surface energies within 21% of measurement; compounds' are untested."}, "notes": ["The surface stress is rough: in our test on one face of a metal, it went from 0.8 to 1.9 N/m with the mesh and the thickness.", "The cut breaks 24.0 Nb–Nb (2.61 to 3.47 Å), 19.2 Nb–Sb (2.81 to 3.04 Å), 6.4 Nb–Ga (2.78 Å) and 1.6 Ga–Ga (2.61 Å) bonds per nm², for the two new faces together.", "The slab is bare and stoichiometric. A learned potential (PET-OMat) chose its cut and starting positions, from which r²SCAN relaxed it. A reconstruction may have been missed, and no other thickness was tried.", "The values leave out spin–orbit coupling."], "structure": {"cell": {"a": 10.588, "c": 5.213}, "sites": [["Nb", "4b", 0, 0.5, 0.25], ["Nb", "16k", 0.0722, 0.2199, 0], ["Ga", "4a", 0, 0, 0.25], ["Sb", "8h", 0.1685, 0.6685, 0]], "relaxed_in": "r²SCAN", "starting_structure": "a calculated one from the Materials Cloud three-dimensional crystals database, as copied in the data set Massive Atomic Diversity", "slab": {"atoms": 48, "thickness_A": 14.0, "surface_cell": {"a": 7.93, "b": 7.93, "gamma": 83.8}}}, "values": {"surface_energy_J_per_m2": 1.7, "work_function_eV": 4.07, "tensile_surface_stress_averaged_over_directions_N_per_m": 1.8, "outer_atoms_move_out_from_slab_middle_A": {"Nb": -0.46}}, "ground_state": {"method": "r²SCAN", "program": "dft", "energy_above_hull_meV_per_atom": 9, "magnetic_order": "none"}, "run_times": {"this_property": ["The learned potential PET-OMat, first guess at the structure, which DFT may not use (16 atoms): 9 s on 4 vCPUs (AMD EPYC).", "The learned potential PET-OMat, screening and relaxations of candidate slabs, 3 runs (at most 112 atoms): from 60 s (1 face) to 3.3 min (12 faces) on 16 vCPUs (AMD EPYC), summing to 5.7 min.", "r²SCAN relaxation in a fixed cell, 4 runs (cell with vacuum): from 35 s (32 atoms, 28 k-points, 6 steps) to 69 s (48 atoms, 25 k-points, 7 steps) on 16 vCPUs (AMD EPYC), summing to 3.3 min.", "r²SCAN single point, 7 runs: from 38 s (16 atoms, 686 k-points) to 86 s (16 atoms, 858 k-points) on 16 vCPUs (AMD EPYC), summing to 6.9 min.", "Together these used 4.2 vCPU-hours.", "These runs were for 4 cuts of its faces together."]}}